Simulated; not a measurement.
{"property": "capture of carriers at a defect's level", "host": "silicon", "formula": "Si", "space_group": "Fd-3m", "defect": "Au on a site of Si next to an interstitial F", "symbol": "Au_Si–F_i", "level": "(0/-1)", "series": ["Capture at the levels of Au_Si–F_i in silicon", "Capture at the (0/-1) level of Au_Si in silicon, alone and with a neighbouring defect", "Capture at the (0/-1) level of F_i in silicon, alone and with a neighbouring defect"], "method": "Every value is calculated by DFT, and not measured, in our plane-wave PAW DFT code. Each is under its method's name: the screened hybrid HSE06; DD-r²SCAN, which is r²SCAN with a share of 1/ε∞ = 0.089 of unscreened exact exchange; the middle-range hybrid HISS; or plain r²SCAN, whose gap is too narrow. The cell has 216 sites, on r²SCAN's lattice, with a shifted 2×2×2 k-mesh and smooth cutoffs centred on 510 eV (HSE06 and HISS) and 570 eV (DD-r²SCAN and r²SCAN). Each charge's start came from a search of many sites, shapes and spins in r²SCAN and HSE06, on an earlier build. HSE06 relaxed those starts. To find two states that a downhill path joins, one charge's structure is then given the other charge and relaxed. Each method relaxed both states at those spins, and followed each along the line through the minima, with closed shells kept unpolarised. Lower electronic states were searched for at both minima's structures, and not at the other points. The points take a looser SCF tolerance than the default, which moved a test's energy by under 0.2 meV. Where the carrier leaves its orbital on the defect, the difference of the two curves is extended as a straight line. Levels have Kumagai and Oba's correction (Phys. Rev. B 89, 195205), and count from that method's own band edges. Cross-sections follow Alkauskas, Yan and Van de Walle (Phys. Rev. B 90, 075202), on each method's anharmonic curves. All take HSE06's electron–phonon coupling with the bands within 26 meV of the edge, uncorrected for the cell's charge, and a point charge's Sommerfeld factor at HSE06's harmonic mean mass. That analysis is by our own code. There is no spin–orbit coupling, dispersion term, vibrational entropy or narrowing of the gap by vibrations.", "lab_check": {"result": "This kind missed most of the marks that were set before it was compared with measurements. Only its levels passed. The figures are HSE06's, mostly for Si, Ge and GaN, and no gate oxide or silicon nitride was checked.", "levels": "Passed in HSE06 and DD-r²SCAN, and missed in the other two. 55 of 57 were found, and missed by 0.13 eV on average (10% of the gap), and by up to 0.67. DD-r²SCAN's missed by 0.13, HISS's by 0.18 and r²SCAN's by 0.28. Differences within a host missed by 0.14 eV, which is 90% of their mean size, though those over 0.2 eV had the right sign in 93% of pairs. The only three in oxides (Ga₂O₃ and ZnO) were all about 0.4 eV too shallow (34 to 71% of their depth). HSE06's gaps of GaN and AlN are 8% too narrow, and the other hybrids' 5 to 16% too wide. Oxides' gaps may be further off.", "relaxation_energies": "Missed. 20 were too large by 0.17 eV on average (53% of the measured mean), as an offset and not a factor, and the other hybrids' were larger still. In GaN about 0.07 eV of that comes from how the measured ones are defined. Changes within a host were good to 28%, and those over 0.1 eV had the right sign in 96% of pairs. Ten phonon energies were 37% too low, largely as they leave out the ions beyond the cell.", "light": "Missed. All 16 energies were too low, by 0.45 eV on average (17%; DD-r²SCAN's missed by 12% and HISS's by 11%) and by up to 1.3 in ZnO, though changes over 0.2 eV within a host all had the right sign. Ten widths in GaN were within 11% on average, but their order was unreliable.", "cross_sections": "Missed badly. 30 of 44 got a value. The 16 that release under three times their relaxation energy were off by a median factor of 10, and by up to 10⁵. The other 14 were off by a median factor of about 6,000, and by up to 10¹⁰ or more, nearly all too low, as were all 7 at attractive centres.", "barriers": "Missed. The cross-sections' own had a value for only 11, which missed by 0.02 eV on average, or as much as their size. Of the 16 classical barriers on the curves, 8 were under 0.1 eV, and the rest were 0.12 to 2.3 eV. So a high barrier or a small cross-section here doesn't show that the real capture is slow."}, "known_error": "A random sample, of 69 levels of 25 defects, was repeated in HSE06 in a cell about twice as large, at one k-point. In gaps over 2 eV the levels moved by 0.3% of the gap on average, the relaxation energies by 1.5% of their mean and the barriers by 5% of theirs. In narrower gaps those were 1.3%, 7% and 27%, the last mostly in a few cases. Cross-sections typically moved under twofold, but at worst by over 10⁵ (in Ge). By the later, fuller set of those repeats, about one in nine distances between the minima, and one in seven Huang–Rhys factors, moved by 10% or more. Searching 26 crossings in all coordinates changed their barriers by about 20% of their mean, and lowered 5 by over 0.1 eV. In a small cell, VASP's HSE06 repeated 172 sums of the two relaxation energies to 0.3% of their mean in the wider gaps, and to 0.5% in the narrower. In one more it ended in another electronic state, and was 55% higher. A barrier that rests on an extended curve is rough. Searching 61 defects again, with three times the random moves, found a lower state at 7 of their 183 stable charges (4%).", "definitions": "Q is the mass-weighted distance along the straight line from the higher charge's minimum (x = 0) to the lower's (x = 1). A charge's relaxation energy is its energy at the other's structure above its own minimum. Its phonon energy is from the cell's curvature along Q about that minimum, and its Huang–Rhys factor counts the phonons in its relaxation. A barrier on the curves is the least classical energy at which the two states meet, with the carrier at its band's edge. Tunnelling or a crossing off the line can make a real activation energy far lower, and a repulsive centre's field adds to it. Marcus's is (released − λ)²/4λ, for the mean relaxation energy λ, where the two are within twofold. A capture is inverted if it releases more than the final charge's relaxation energy. Light's energies are vertical ones, between the level and that band's edge. They're given where they lie in the gap and both charges keep the carrier on the defect, and don't show that it glows. A width is at half height, for a Gaussian. It takes one vibration along the line for all those in the cell, and so is narrower than they would give wherever soft and stiff ones both take part. A cross-section is for direct capture by many phonons alone, into one final structure, and is the coefficient over √(3kT/m), with the density-of-states mass. It leaves out capture through excited or hydrogen-like states, other vibrations, Auger capture and light, so a real one can be far larger. The carrier is taken to be in its band, though many oxides trap holes by themselves. A host's atom between the sites, with an empty site beside it, has sometimes just swung aside by about 1 Å, with its bonds whole. A small v is a vacancy.", "notes_with_values_in_HSE06_unless_they_name_another_method": ["Some of these results are doubtful; see the notes after them."], "band_gap_eV": {"HSE06": 1.14, "DD-r²SCAN": 1.15, "HISS": 1.42, "r²SCAN": 0.77}, "level_above_valence_band_eV": {"HSE06": 0.89, "DD-r²SCAN": 0.86, "HISS": 1.08, "r²SCAN": 0.67}, "distance_between_the_minima_u½Å": {"HSE06": 7.1, "DD-r²SCAN": 7.63, "HISS": 7.37, "r²SCAN": 7.43}, "longest_move_of_an_atom_Å": {"HSE06": 0.78, "DD-r²SCAN": 0.85, "HISS": 0.81, "r²SCAN": 0.84}, "states": [{"charge": 0, "net_spin_μB": 2, "structure_in_HSE06": "One F lies between the sites, with 1 Si at 1.61 Å. One Au lies between the sites, with 6 Si at 2.42 to 2.97 Å and 1 F at 2.50 Å. A 4-fold site of Si is empty, 1.18 Å from the F and 1.32 Å from the Au. Those two atoms are 2.50 Å apart.", "relaxation_energy_eV": {"HSE06": 0.23, "DD-r²SCAN": 0.22, "HISS": 0.26, "r²SCAN": 0.2}, "phonon_energy_meV": {"HSE06": 10, "DD-r²SCAN": 10, "HISS": 10, "r²SCAN": 10}, "Huang_Rhys_factor": {"HSE06": 24.0, "DD-r²SCAN": 22.0, "HISS": 25.0, "r²SCAN": 20.0}}, {"charge": -1, "net_spin_μB": 1, "structure_in_HSE06": "One F lies between the sites, with 1 Si at 1.62 Å. One Au lies 0.98 Å from a 4-fold site of Si, with 3 Si at 2.34 to 2.43 Å and 1 F at 2.47 Å. Those two atoms are 2.47 Å apart.", "relaxation_energy_eV": {"HSE06": 0.17, "DD-r²SCAN": 0.18, "HISS": 0.2, "r²SCAN": 0.13}, "phonon_energy_meV": {"HSE06": 8, "DD-r²SCAN": 9, "HISS": 9, "r²SCAN": 9}, "Huang_Rhys_factor": {"HSE06": 20.0, "DD-r²SCAN": 20.0, "HISS": 22.0, "r²SCAN": 15.0}}], "electron_capture": {"reaction": "Au_Si–F_i(0) + e⁻ → Au_Si–F_i(-1)", "centre": "neutral", "energy_released_eV": {"HSE06": 0.25, "DD-r²SCAN": 0.28, "HISS": 0.35, "r²SCAN": 0.11}, "barrier_rests_on_an_extended_curve_in": "HISS", "barrier_on_the_curves_eV": {"HSE06": 0.04, "DD-r²SCAN": 0.07, "HISS": 0.1, "r²SCAN": 0.01}, "Marcus's_barrier_eV": {"HSE06": 0.0, "DD-r²SCAN": 0.01, "HISS": 0.01, "r²SCAN": 0.0}, "emitted_light_eV": {"HSE06": 0.08, "DD-r²SCAN": 0.1, "HISS": 0.14}, "its_width_at_0_K_eV": {"HSE06": 0.06, "DD-r²SCAN": 0.05, "HISS": 0.06}, "absorbed_light_that_frees_the_carrier_eV": {"HSE06": 0.48, "DD-r²SCAN": 0.51, "HISS": 0.61, "r²SCAN": 0.3}, "direct_multiphonon_cross_section_at_300_K_cm²": {"HSE06": 8.5e-15, "DD-r²SCAN": 3.6e-15, "HISS": 9.8e-16, "r²SCAN": 2.4e-14}, "its_range_among_the_hybrids_in_decades": 0.9, "in_HSE06": {"coupling_eV_per_u½Å": 0.0056, "coupling_taken_at": "Au_Si–F_i(-1)", "Sommerfeld_factor_at_300_K": 1.0, "coefficient_at_300_K_cm³_per_s": 1.8e-07, "cross_section_cm²": {"150 K": 5.4e-15, "450 K": 8.9e-15}, "its_activation_energy_near_300_K_eV": 0.01}}, "hole_capture": {"reaction": "Au_Si–F_i(-1) + h⁺ → Au_Si–F_i(0)", "centre": "attractive", "energy_released_eV": {"HSE06": 0.89, "DD-r²SCAN": 0.86, "HISS": 1.08, "r²SCAN": 0.67}, "barrier_on_the_curves_eV": {"HSE06": "not found, as too few points count", "DD-r²SCAN": "over 2.5", "HISS": "over 2.5", "r²SCAN": "not found, as too few points count"}, "Marcus's_barrier_eV": {"HSE06": 0.61, "DD-r²SCAN": 0.54, "HISS": 0.77, "r²SCAN": 0.39}, "emitted_light_eV": {"HSE06": 0.66, "DD-r²SCAN": 0.64, "HISS": 0.82, "r²SCAN": 0.47}, "its_width_at_0_K_eV": {"HSE06": 0.07, "DD-r²SCAN": 0.06, "HISS": 0.07, "r²SCAN": 0.06}, "absorbed_light_that_frees_the_carrier_eV": {"HSE06": 1.06, "DD-r²SCAN": 1.05, "HISS": 1.28}, "doubts_on_the_cross_section": "An attractive centre often captures much faster through its hydrogen-like states.", "direct_multiphonon_cross_section_at_300_K_cm²": {"DD-r²SCAN": "under 1e-24", "HISS": "under 1e-24"}, "in_HSE06": {"coupling_eV_per_u½Å": 0.0054, "coupling_taken_at": "Au_Si–F_i(0)", "Sommerfeld_factor_at_300_K": 6.9}}, "agreement_between_methods": {"the_level_lies": {"in the gap's upper half": "HSE06, DD-r²SCAN, HISS and r²SCAN"}, "the_lower_barrier_on_the_curves_is": {"the electron's": "DD-r²SCAN and HISS"}, "the_electron's_capture_is": {"inverted": "HSE06, DD-r²SCAN and HISS", "not inverted": "r²SCAN"}, "the_hole's_capture_is": {"inverted": "HSE06, DD-r²SCAN, HISS and r²SCAN"}, "range_of_λ_among_the_hybrids_as_percent_of_its_mean": 16}, "atoms_in_HSE06": {"orbital_that_takes_the_carrier": "By Löwdin's projections at x = 0.43 and one k-point, which can make like atoms differ, it has 28% on Si2 (mostly p), 24% on Si4 (mostly p) and 7% on Au1 (mostly d), and 11% on the half of the atoms that is furthest from the defect.", "bonds_and_near_distances_that_change_most_Å_from_0_to_-1": ["Si4–Au1 2.419 → 2.340", "Si2–Au1 2.418 → 2.340", "Si8–Si11 2.331 → 2.374", "Si9–Si4 2.336 → 2.304", "Si10–Si2 2.336 → 2.304", "Si12–Si9 2.360 → 2.335"], "columns": "atom | place at x = 0, in Å from the defect's middle | move to x = 1, in Å | moments at x = 0 and 1, in μB", "nearest_atoms": ["Au1 | -0.73 0.74 0.73 | 0.04 -0.28 -0.28 | 0.31 0.18", "F1 | 0.71 -0.71 -0.71 | 0.70 0.25 0.24 | 0.01 0.01", "Si1 | 1.64 -1.64 -1.64 | 0.11 0.05 0.05 | 0.00 0.00", "Si2 | -1.47 1.47 -1.45 | 0.06 0.07 -0.04 | 0.25 0.06", "Si3 | 1.45 1.47 1.47 | -0.14 -0.04 -0.05 | 0.25 0.23", "Si4 | -1.47 -1.45 1.47 | 0.05 -0.04 0.08 | 0.25 0.06", "Si5 | -2.77 2.77 -0.01 | 0.01 0.00 -0.04 | 0.04 0.01", "Si6 | 0.01 2.77 2.77 | -0.03 0.00 0.00 | 0.04 0.03", "Si7 | -2.77 -0.01 2.77 | 0.01 -0.04 0.00 | 0.04 0.01", "Si8 | 0.05 -2.84 -2.84 | -0.03 0.13 0.13 | 0.00 0.00", "Si9 | 0.04 -2.75 2.69 | 0.00 -0.06 0.06 | 0.03 0.00", "Si10 | 0.04 2.70 -2.75 | 0.00 0.06 -0.06 | 0.03 0.00", "Si11 | 1.42 -4.18 -4.18 | -0.02 0.09 0.09 | 0.00 0.00", "Si12 | -1.33 -4.11 4.05 | 0.00 -0.03 0.04 | 0.02 0.00"]}, "curves_in_HSE06": {"columns": "x | Q in u½Å | the cell's energy in eV above its own minimum, of Au_Si–F_i(0) | of Au_Si–F_i(-1). Brackets mark a point that the curve leaves out, as one charge's electrons are changing their state there or before it, and a dash one that wasn't obtained.", "points": ["-1.54 | -10.91 | 2.421 | –", "-1.15 | -8.18 | 1.332 | –", "-0.77 | -5.45 | 0.545 | (0.833)", "-0.38 | -2.73 | 0.114 | 0.411", "0.00 | 0.00 | 0.000 | 0.167", "0.14 | 1.01 | 0.010 | 0.124", "0.29 | 2.03 | 0.034 | 0.094", "0.43 | 3.04 | 0.066 | 0.069", "0.57 | 4.05 | 0.100 | 0.046", "0.71 | 5.07 | 0.136 | 0.025", "0.86 | 6.08 | 0.178 | 0.007", "1.00 | 7.10 | 0.229 | 0.000", "1.38 | 9.82 | 0.465 | 0.085", "1.77 | 12.55 | 0.920 | 0.411", "2.15 | 15.28 | 1.623 | 1.022", "2.54 | 18.00 | 2.543 | 1.891"]}, "repeats": {"HSE06_in_64_sites_at_one_k_point": {"note": "An atom ended 0.4 Å from its start.", "level_above_valence_band_eV": 0.7, "distance_u½Å": 4.61, "relaxation_energies_eV": [0.16, 0.14], "barriers_eV": {"electron": 0.53, "hole": 2.45}, "sum_of_that_cell's_own_two_relaxation_energies_at_those_structures_eV": {"HSE06 in our DFT code": 0.306, "HSE06 in VASP 6.6.1, at 600 eV": 0.311}}}, "host_crystal": {"primitive_cell_Å": ["0.0000 2.7221 -2.7221", "-2.7221 -2.7221 0.0000", "0.0000 2.7221 2.7221"], "supercell_matrix": [[-3, -6, -3], [-3, 0, 3], [-3, 0, -3]], "nearest_image_Å": 16.3, "means_over_directions_in_HSE06": {"optical_permittivity": 11.22, "static_permittivity": 11.2}, "masses_of_one_band_and_valley_in_HSE06": {"electron": {"density_of_states": 0.32, "harmonic_mean": 0.26}, "hole": {"density_of_states": 0.57, "harmonic_mean": 0.22}}}, "notes_on_the_results": {"notes_with_values_in_HSE06_unless_they_name_another_method": ["In Au_Si–F_i(0), Au has left its site.", "Au_Si–F_i(0) has parallel spins that are shared among several atoms, which a hybrid's single determinant may favour too much.", "In the search for starts Au_Si–F_i(0) had another spin within 0.1 eV, so its spin is undecided.", "At the other charge's structure Au_Si–F_i(0) has a lower electronic state than the one whose values are given: by 0.06 eV in r²SCAN (net spin 0 μB).", "In HSE06, DD-r²SCAN, HISS and r²SCAN an atom moves by over 0.6 Å, so one straight vibration describes the change only roughly.", "In DD-r²SCAN and HISS the bound on the hole's barrier holds only on this straight line. Two parabolas with the mean relaxation energy would cross at under half that height, so a bent path may be far lower."]}, "run_times": ["HSE06 relaxation and search for lower electronic states in our DFT code, 3 runs (217 atoms): 68 to 76 s each on one H200.", "HSE06 in our DFT code: both charges' relaxations, the points of both curves, and the searches for lower electronic states, 2 runs (65 to 217 atoms): 117 to 755 s each on one H200.", "HSE06 relaxation of the perfect supercell, and band edges in the primitive cell, in our DFT code, 2 runs (64 to 216 atoms): 10 to 22 s each on one H200.", "HSE06 electron–phonon couplings with the band edges in our DFT code (217 atoms): 651 s on one H200.", "DD-r²SCAN in our DFT code: both charges' relaxations, the points of both curves, and the searches for lower electronic states (217 atoms): 1,607 s on one H200.", "DD-r²SCAN relaxation of the perfect supercell, and band edges in the primitive cell, in our DFT code (216 atoms): 26 s on one H200.", "HISS in our DFT code: both charges' relaxations, the points of both curves, and the searches for lower electronic states (217 atoms): 1,095 s on one H200.", "HISS relaxation of the perfect supercell, and band edges in the primitive cell, in our DFT code (216 atoms): 36 s on one H200.", "r²SCAN in our DFT code: both charges' relaxations, the points of both curves, and the searches for lower electronic states (217 atoms): 6,004 s on 32 vCPUs (AMD EPYC).", "r²SCAN relaxation of the perfect supercell, and band edges in the primitive cell, in our DFT code (216 atoms): 57 s on 32 vCPUs (AMD EPYC)."]}